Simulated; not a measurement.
{"formula": "Ba3Ta2Se9", "space_group": "P2_1/c", "property": "the gap and the moments in a hybrid functional", "method": {"name": "a hybrid functional, starting from the crystal as relaxed in r²SCAN+rVV10", "program": "dft", "settings": {"hybrid": "r2SCAN0"}, "run_in": "r²SCAN0", "as_run": ["The DFT code calculated the crystal as relaxed in r²SCAN+rVV10, with no atom moved, in r²SCAN0, which has 25% exact exchange at every range, with the rest of exchange and correlation from r²SCAN."], "in_general": "Bands and any moments are made self-consistent in the hybrid from the ground state's magnetic order, with atoms held and without spin–orbit coupling. The less a crystal screens, the more exact exchange it needs. In our tests against 125 nonmagnetic solids' measured gaps, HSE06 was mostly nearer where PBE0 gave under 5 eV, which averaged 0.5 too wide. PBE0 was nearer above. Beyond 6.5 eV both fell short. The DFT code gives the levels and the moments, and our own scripts find the band edges among them."}, "notes": ["The DFT code calculated the crystal as relaxed in r²SCAN+rVV10, with no atom moved, in r²SCAN0, which has 25% exact exchange at every range, with the rest of exchange and correlation from r²SCAN."], "values": {"band_gap_by_r²SCAN0_in_eV": 2.78}, "structure": {"cell": {"a": 7.366, "b": 12.394, "c": 17.605, "beta": 97.38}, "sites": [["Ba", "4e", 0.2381, 0.0871, 0.0848], ["Ba", "4e", 0.2475, 0.0638, 0.4175], ["Ba", "4e", 0.2505, 0.7477, 0.7472], ["Ta", "4e", 0.2163, 0.0624, 0.8508], ["Ta", "4e", 0.2757, 0.0682, 0.6527], ["Se", "4e", -0.0006, 0.0232, 0.2501], ["Se", "4e", 0.0073, 0.652, 0.5808], ["Se", "4e", 0.0084, 0.1932, 0.6175], ["Se", "4e", 0.195, 0.5841, 0.0703], ["Se", "4e", 0.2467, 0.2304, 0.7553], ["Se", "4e", 0.3185, 0.5787, 0.4385], ["Se", "4e", 0.4624, 0.21, 0.8798], ["Se", "4e", 0.4954, 0.5136, 0.2566], ["Se", "4e", 0.4897, 0.1611, 0.5816]], "relaxed_in": "r²SCAN+rVV10", "starting_structure": "a measured one from the Crystallography Open Database"}, "notes_on_the_results": {"notes": ["Band gap (r²SCAN0): 2.78 eV, direct, at Γ. r²SCAN+rVV10's own gap is 1.51 eV, and direct."]}, "run_times": {"this_calculation": ["r²SCAN0 single point with band energies (56 atoms, 4 k-points, bands at 2 k-points): 1.7 min on 32 vCPUs (AMD EPYC)."]}}